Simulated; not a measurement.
{"material": "amorphous SiO₂/largely crystalline HfO₂ with an oxide layer of 75% Ba and 25% Rb", "family": "dipole layers between amorphous silica and largely crystalline hafnia", "design": {"dopant": "Ba", "codopant": "Rb", "share": 25}, "added_cations_1e14_per_cm2": {"Ba": 5.44, "Rb": 1.81}, "method": "Learned potentials made this structure. NEP89 quenched the two films, and PET-MAD relaxed them, and then, with every mass set to 25 u, melted the middle of the stack at 5000 K, held it at 3200 K for 4.5 ps, cooled it to 1400 K in 9 ps and then to 100 K, and relaxed it. r²SCAN at 500 eV (PAW, Γ point, dipole correction) then relaxed it for up to 12 steps, towards 0.12 eV/Å. Atoms tagged 0 stayed where the potentials put them, and those tagged 2 moved as one body. The undoped stacks' and crystalline oxides' values were calculated beforehand in the DFT code, with the same PAW files. A threshold shift is the vacuum step of a blank, which is the same stack with a layer of HfO₂, less this stack's.", "check_against_measurements": "This method missed its check: for six elements, differences between mean shifts were 0.32 V off, where 0.25 was allowed and predicting no change gives 0.44. That supports a large change's direction, and not its size. The other quantities are unchecked. No measured shift was compared for Ba. No measured shift was compared for Rb.", "limits": "There is no silicon channel, gate metal or fixed charge, and the layer was put at the interface by hand. The potentials have no explicit long-range electrostatics. PET-MAD's energies favour large dipoles more than r²SCAN's do, so it probably exaggerates differences between layers. The slab's free faces can set its gap. The melt's height is fixed by an assumed volume for each oxide, which the added thickness mostly repeats.", "note": "This is one small glass. Its step scatters from glass to glass by 0.6 to 1.2 V, depending on the layer, so only the mean of many is a prediction. A state's shares are as the DFT code divides it among the atoms, and another division would give other shares.", "zero_of_the_shifts": "The blank only adds HfO₂ to HfO₂, which should shift nothing, yet its vacuum step lies 0.26 ± 0.05 V from that of the stack with no layer, for an unknown cause. So the zero of these shifts is unsure by about that much, and those from the blank were mostly more negative than the measured ones.", "threshold_shift_of_all_cells_V": {"mean": -1.419, "standard_error": 0.091, "cells": 123, "mean_from_the_stack_with_no_layer": -1.155}, "r2SCAN": {"vacuum_step_hafnia_less_silica_eV": 0.167, "slab_gap_eV": 3.901, "highest_filled_state_shares": {"O": 0.95, "Si": 0.0, "Hf": 0.05, "Ba": 0.0, "Rb": 0.0}, "lowest_empty_state_shares": {"O": 0.63, "Si": 0.32, "Hf": 0.01, "Ba": 0.02, "Rb": 0.02}, "threshold_shift_V": -1.775, "largest_force_left_eV_per_angstrom": 0.083, "dopants": {"Ba": {"effective_coordination_number": 5.36, "oxygen_bond_angstrom": 2.627, "share_of_its_oxygens_on_Si": 0.35, "share_of_its_oxygens_on_Hf": 0.73}, "Rb": {"effective_coordination_number": 5.78, "oxygen_bond_angstrom": 2.902, "share_of_its_oxygens_on_Si": 0.85, "share_of_its_oxygens_on_Hf": 0.23}}, "Si_O_Si_bridges": 44, "oxygens_on_one_Si": 8, "O_O_bonds": 0}, "structure_from_the_learned_potentials": {"cell_angstrom": [10.5, 10.5, 30.0], "elements": "O O O Si O Si O Si O O O Si Si O Si O Si O O Si O O O Si Si O O O Si Si O Si O Si O Si O Si O Si O O Si O Si O O O O Si O O O O O O O O O O Si O Si O Si O O O O O Si O Hf Hf O Hf O O O O O O Hf O Hf Hf O Hf O Hf O O O O O Hf Hf Hf O O Hf O Hf O O O O Hf Hf O O O Hf O O O Hf O O Hf O O O Hf O O O O O O Hf O Hf O O O Hf O O Hf O O Hf O O Ba Rb O Ba O Ba O Ba Rb O Ba O O Ba", "tags": "111010011010001111101001000000111001010101100100101101010011110010001110222112122122121111221112111212121121212122121122212221212111212212121221111111111111111", "positions_angstrom": [[3.147, 5.585, 10.201], [6.635, 10.186, 12.392], [4.343, 0.909, 10.119], [3.048, 6.274, 8.707], [5.802, 5.946, 10.05], [3.704, 4.766, 6.241], [3.866, 1.414, 7.752], [2.72, 3.41, 13.537], [0.25, 8.329, 12.033], [5.513, 8.206, 5.627], [5.003, 5.242, 12.334], [8.765, 9.824, 6.559], [5.03, 0.634, 8.569], [2.208, 0.648, 5.803], [1.814, 8.839, 11.833], [9.311, 2.018, 15.206], [5.653, 7.338, 9.24], [8.228, 8.211, 11.629], [8.426, 1.598, 10.106], [8.962, 6.721, 6.751], [3.964, 6.706, 14.151], [8.94, 5.704, 8.03], [10.147, 10.12, 5.715], [2.546, 6.439, 13.33], [7.987, 1.631, 8.546], [7.657, 6.452, 5.78], [0.04, 3.918, 9.188], [5.44, 9.821, 7.677], [5.764, 9.775, 6.07], [8.961, 4.293, 8.827], [3.456, 2.354, 12.387], [6.679, 8.752, 11.702], [0.599, 1.242, 9.325], [3.611, 1.467, 6.151], [2.461, 5.691, 5.638], [5.433, 6.388, 13.415], [8.666, 0.412, 7.749], [8.705, 2.75, 11.219], [1.766, 6.825, 7.885], [0.728, 10.138, 9.362], [6.324, 6.992, 7.824], [8.332, 4.18, 10.353], [3.732, 2.329, 10.748], [6.371, 1.542, 8.619], [6.106, 6.777, 6.219], [8.042, 2.562, 12.634], [8.414, 3.063, 7.897], [5.112, 5.533, 5.815], [1.887, 9.48, 10.32], [1.471, 6.856, 6.276], [6.17, 8.594, 10.126], [9.831, 9.598, 10.014], [4.819, 0.511, 5.475], [1.349, 6.746, 14.329], [8.879, 8.308, 7.156], [4.796, 3.502, 10.419], [3.632, 4.993, 7.862], [3.628, 3.132, 5.829], [2.591, 7.405, 11.996], [10.359, 2.79, 11.39], [9.477, 9.253, 11.579], [5.734, 7.771, 12.588], [1.202, 9.896, 6.221], [1.726, 8.403, 5.742], [4.645, 5.073, 10.767], [1.096, 9.805, 7.826], [4.09, 7.516, 8.905], [7.354, 10.024, 5.743], [9.175, 4.068, 19.682], [2.312, 2.858, 10.163], [0.731, 2.677, 10.015], [10.402, 6.494, 6.009], [4.104, 9.376, 24.091], [9.361, 9.371, 24.103], [5.251, 0.622, 24.525], [3.405, 8.636, 19.803], [1.567, 5.455, 18.698], [0.325, 2.37, 22.707], [3.712, 1.204, 17.811], [5.577, 5.874, 22.706], [5.247, 4.125, 24.52], [4.158, 6.756, 19.689], [4.1, 5.872, 24.091], [8.107, 2.371, 22.52], [8.759, 10.415, 17.614], [1.442, 0.622, 22.989], [3.942, 4.228, 20.277], [2.091, 0.227, 17.784], [7.278, 9.272, 18.216], [0.462, 3.79, 18.839], [0.328, 9.372, 22.708], [8.102, 5.874, 22.52], [8.345, 1.7, 18.313], [9.727, 7.188, 19.883], [1.29, 4.042, 20.816], [1.437, 7.621, 22.985], [8.068, 0.914, 14.017], [0.606, 2.37, 15.803], [6.814, 0.867, 20.859], [2.811, 0.627, 24.464], [7.673, 2.555, 20.001], [0.004, 7.617, 24.518], [2.547, 5.612, 20.414], [5.247, 7.623, 24.522], [6.893, 4.328, 20.904], [5.075, 9.593, 19.934], [8.065, 0.623, 24.482], [8.304, 5.95, 20.377], [4.102, 2.372, 24.093], [1.876, 10.203, 19.904], [2.85, 5.869, 22.502], [2.913, 8.779, 17.908], [1.438, 4.12, 22.986], [2.856, 9.383, 22.503], [1.262, 2.876, 13.991], [5.582, 9.375, 22.712], [5.468, 5.013, 19.261], [4.923, 5.196, 17.402], [2.807, 4.124, 24.459], [9.359, 2.368, 24.103], [0.322, 5.87, 22.703], [6.997, 7.556, 20.927], [8.062, 7.623, 24.476], [6.692, 4.123, 23.002], [0.004, 4.119, 24.521], [8.508, 10.034, 15.65], [2.854, 2.37, 22.502], [9.38, 10.385, 12.701], [2.808, 7.624, 24.454], [6.072, 3.028, 18.963], [7.08, 9.422, 20.219], [0.396, 4.118, 16.766], [9.356, 5.869, 24.102], [9.089, 10.039, 19.931], [8.061, 4.122, 24.476], [8.111, 9.38, 22.521], [0.17, 8.914, 19.779], [0.008, 0.62, 24.523], [1.556, 0.569, 15.868], [6.696, 0.624, 23.006], [6.346, 1.254, 14.744], [5.581, 2.373, 22.712], [6.692, 7.624, 23.003], [0.076, 9.437, 17.82], [1.747, 7.636, 20.779], [4.438, 0.128, 13.667], [8.987, 4.745, 14.284], [2.178, 9.82, 12.998], [5.38, 2.712, 16.506], [2.43, 4.88, 12.81], [0.334, 9.11, 14.797], [3.595, 3.539, 14.854], [4.155, 1.682, 20.302], [0.219, 5.821, 11.167], [7.193, 6.028, 18.762], [2.594, 5.783, 16.487], [6.55, 6.069, 14.473], [0.883, 1.942, 18.107], [6.34, 7.312, 16.752]]}, "structure_after_r2SCAN": {"cell_angstrom": [10.5, 10.5, 30.0], "elements": "O O O Si O Si O Si O O O Si Si O Si O Si O O Si O O O Si Si O O O Si Si O Si O Si O Si O Si O Si O O Si O Si O O O O Si O O O O O O O O O O Si O Si O Si O O O O O Si O Hf Hf O Hf O O O O O O Hf O Hf Hf O Hf O Hf O O O O O Hf Hf Hf O O Hf O Hf O O O O Hf Hf O O O Hf O O O Hf O O Hf O O O Hf O O O O O O Hf O Hf O O O Hf O O Hf O O Hf O O Ba Rb O Ba O Ba O Ba Rb O Ba O O Ba", "tags": "111010011010001111101001000000111001010101100100101101010011110010001110222112122122121111221112111212121121212122121122212221212111212212121221111111111111111", "positions_angstrom": [[3.176, 5.564, 10.186], [6.71, 10.206, 12.284], [4.347, 0.896, 10.105], [3.048, 6.274, 8.707], [5.815, 5.936, 10.028], [3.704, 4.766, 6.241], [3.866, 1.414, 7.752], [2.739, 3.372, 13.471], [0.272, 8.252, 11.934], [5.513, 8.206, 5.627], [5.103, 5.263, 12.323], [8.765, 9.824, 6.559], [5.03, 0.634, 8.569], [2.208, 0.648, 5.803], [1.827, 8.783, 11.772], [9.303, 1.989, 15.131], [5.651, 7.33, 9.236], [8.242, 8.157, 11.574], [8.422, 1.583, 10.101], [8.962, 6.721, 6.751], [3.962, 6.738, 14.076], [8.94, 5.704, 8.03], [10.147, 10.12, 5.715], [2.584, 6.403, 13.22], [7.987, 1.631, 8.546], [7.657, 6.452, 5.78], [0.04, 3.918, 9.188], [5.44, 9.821, 7.677], [5.764, 9.775, 6.07], [8.961, 4.293, 8.827], [3.434, 2.297, 12.339], [6.715, 8.757, 11.64], [0.594, 1.25, 9.286], [3.611, 1.467, 6.151], [2.461, 5.691, 5.638], [5.456, 6.453, 13.386], [8.666, 0.412, 7.749], [8.704, 2.73, 11.216], [1.766, 6.825, 7.885], [0.73, 10.149, 9.353], [6.324, 6.992, 7.824], [8.331, 4.159, 10.35], [3.731, 2.322, 10.714], [6.371, 1.542, 8.619], [6.106, 6.777, 6.219], [8.046, 2.546, 12.634], [8.414, 3.063, 7.897], [5.112, 5.533, 5.815], [1.9, 9.506, 10.298], [1.471, 6.856, 6.276], [6.19, 8.602, 10.075], [9.832, 9.588, 9.971], [4.819, 0.511, 5.475], [1.337, 6.634, 14.175], [8.879, 8.308, 7.156], [4.808, 3.493, 10.436], [3.632, 4.993, 7.862], [3.628, 3.132, 5.829], [2.62, 7.36, 11.887], [10.36, 2.746, 11.371], [9.499, 9.19, 11.525], [5.723, 7.823, 12.526], [1.202, 9.896, 6.221], [1.726, 8.403, 5.742], [4.666, 5.071, 10.773], [1.096, 9.805, 7.826], [4.09, 7.516, 8.905], [7.354, 10.024, 5.743], [9.222, 4.076, 19.527], [2.317, 2.854, 10.124], [0.733, 2.673, 9.998], [10.402, 6.494, 6.009], [4.17, 9.373, 23.909], [9.427, 9.368, 23.921], [5.317, 0.62, 24.343], [3.493, 8.61, 19.558], [1.619, 5.414, 18.519], [0.391, 2.368, 22.524], [3.811, 1.236, 17.614], [5.642, 5.872, 22.524], [5.313, 4.123, 24.338], [4.209, 6.723, 19.418], [4.166, 5.869, 23.908], [8.173, 2.368, 22.338], [8.861, 10.392, 17.5], [1.508, 0.62, 22.806], [4.015, 4.214, 20.138], [2.216, 0.225, 17.573], [7.351, 9.289, 18.075], [0.504, 3.766, 18.698], [0.394, 9.37, 22.526], [8.168, 5.872, 22.337], [8.467, 1.693, 18.182], [9.796, 7.172, 19.699], [1.356, 4.025, 20.633], [1.503, 7.619, 22.802], [8.106, 0.819, 13.952], [0.606, 2.331, 15.698], [6.875, 0.859, 20.682], [2.877, 0.625, 24.281], [7.746, 2.55, 19.851], [0.07, 7.614, 24.336], [2.617, 5.596, 20.228], [5.312, 7.62, 24.339], [6.95, 4.33, 20.717], [5.156, 9.542, 19.755], [8.131, 0.62, 24.299], [8.342, 5.957, 20.184], [4.167, 2.369, 23.911], [1.996, 10.155, 19.648], [2.916, 5.866, 22.319], [3.143, 8.804, 17.621], [1.504, 4.118, 22.804], [2.922, 9.381, 22.321], [1.25, 2.932, 13.901], [5.648, 9.373, 22.529], [5.528, 4.962, 19.081], [4.959, 5.104, 17.227], [2.873, 4.121, 24.277], [9.425, 2.366, 23.92], [0.388, 5.867, 22.52], [7.052, 7.55, 20.743], [8.128, 7.62, 24.294], [6.758, 4.12, 22.82], [0.07, 4.117, 24.338], [8.624, 9.982, 15.54], [2.92, 2.368, 22.32], [9.433, 10.313, 12.652], [2.874, 7.622, 24.271], [6.145, 2.988, 18.798], [7.17, 9.422, 20.078], [0.353, 4.084, 16.638], [9.422, 5.866, 23.92], [9.187, 10.023, 19.765], [8.127, 4.119, 24.294], [8.177, 9.378, 22.338], [0.258, 8.882, 19.624], [0.074, 0.617, 24.341], [1.593, 0.543, 15.687], [6.762, 0.621, 22.823], [6.384, 1.021, 14.73], [5.647, 2.37, 22.53], [6.757, 7.621, 22.821], [0.173, 9.383, 17.662], [1.837, 7.624, 20.576], [4.45, 0.108, 13.542], [8.817, 4.747, 14.661], [2.191, 9.72, 12.973], [5.528, 2.683, 16.35], [2.562, 4.837, 12.713], [0.387, 8.99, 14.772], [3.632, 3.45, 14.777], [4.229, 1.658, 20.143], [0.032, 5.642, 11.525], [7.213, 6.048, 18.575], [2.636, 5.581, 16.307], [6.54, 6.224, 14.497], [0.99, 1.928, 17.931], [6.02, 7.494, 16.773]]}, "run_times": ["melt and quench of 2 cells with the learned potential PET-MAD, 64 runs (159 atoms): 1,761 to 6,635 s each on 4 vCPUs (AMD EPYC, Intel Xeon).", "r²SCAN relaxation, 123 runs (159 atoms): 126 to 4,817 s each on 16 vCPUs (AMD EPYC, Intel Xeon).", "HSE06 single point, 4 runs (159 atoms): 655 to 1,001 s each on 16 vCPUs (Intel Xeon)."]}